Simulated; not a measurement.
{"formula": "Na2HPO3·5H2O", "space_group": "Pmn2_1", "property": "Raman spectrum", "method": {"name": "harmonic modes at Γ, from force constants by displacements in r²SCAN+rVV10, and Born charges and Raman tensors by perturbation theory in r²SCAN, with Placzek's formula for a powder's areas at 532 nm and 300 K, off resonance", "program": "The DFT code, with our own scripts for the modes, their symmetries and their areas", "known_error": "In our tests on 40 insulators, half of 110 measured Raman lines were met within 1.4%, and nine in ten within 7%; the line of largest area was the one that is measured strongest in 8 of 10 crystals (whose spectra we took from memory), and no efficiency was set against a measured one."}, "notes": ["Strongest means of largest area. Widths aren't calculated, and a narrow line may stand taller.", "Only a few kinds of bond are examined in naming a mode's motion, so it may also stretch others.", "Stability away from Γ wasn't calculated.", "The remaining notes are on the crystal's structure and ground state.", "The gap in r²SCAN+rVV10 is typically 20 to 30% too narrow, by our tests."], "caution": "Some of these results are doubtful; see the notes after them.", "values": {"lines_allowed_by_symmetry": 129, "strongest_line_cm-1": 3546, "strongest_line_percent_of_area": 17, "strongest_line_efficiency_1e-9_per_cm_per_sr": 41, "total_efficiency_1e-9_per_cm_per_sr": 250, "lines": [{"frequency_cm-1": 55, "symmetry": "A2", "area_percent_of_strongest": "<1", "kinetic_energy_and_motion": "O 64%, Na 25%"}, {"frequency_cm-1": 79, "symmetry": "B2", "area_percent_of_strongest": "<1", "kinetic_energy_and_motion": "Na 52%, O 44%"}, {"frequency_cm-1": 81, "symmetry": "A2", "area_percent_of_strongest": "<1", "kinetic_energy_and_motion": "O 64%, P 18%"}, {"frequency_cm-1": 85, "symmetry": "A1", "area_percent_of_strongest": "<1", "kinetic_energy_and_motion": "O 60%, Na 18%, P 16%"}, {"frequency_cm-1": 100, "symmetry": "A2", "area_percent_of_strongest": "<1", "kinetic_energy_and_motion": "O 82%"}, {"frequency_cm-1": 102, "symmetry": "B1", "area_percent_of_strongest": "<1", "kinetic_energy_and_motion": "O 63%, Na 20%"}, {"frequency_cm-1": 108, "symmetry": "A1", "area_percent_of_strongest": 5, "kinetic_energy_and_motion": "Na 55%, O 34%"}, {"frequency_cm-1": 110, "symmetry": "B1", "area_percent_of_strongest": 2, "kinetic_energy_and_motion": "O 89%"}, {"frequency_cm-1": 118, "symmetry": "A1", "area_percent_of_strongest": 1, "kinetic_energy_and_motion": "O 56%, Na 29%"}, {"frequency_cm-1": 126, "symmetry": "B2", "area_percent_of_strongest": "<1", "kinetic_energy_and_motion": "O 57%, P 22%, Na 19%"}, {"frequency_cm-1": 132, "symmetry": "B2", "area_percent_of_strongest": "<1", "kinetic_energy_and_motion": "O 57%, Na 30%"}, {"frequency_cm-1": 133, "symmetry": "A1", "area_percent_of_strongest": 1, "kinetic_energy_and_motion": "Na 65%, O 30%"}, {"frequency_cm-1": 135, "symmetry": "A1", "area_percent_of_strongest": "<1", "kinetic_energy_and_motion": "O 72%, Na 18%"}, {"frequency_cm-1": 136, "symmetry": "A2", "area_percent_of_strongest": "<1", "kinetic_energy_and_motion": "O 94%"}, {"frequency_cm-1": 140, "symmetry": "B1", "area_percent_of_strongest": "<1", "kinetic_energy_and_motion": "O 93%; shifts H₂O groups"}, {"frequency_cm-1": 143, "symmetry": "A2", "area_percent_of_strongest": "<1", "kinetic_energy_and_motion": "O 89%; shifts H₂O groups"}, {"frequency_cm-1": 145, "symmetry": "B2", "area_percent_of_strongest": "<1", "kinetic_energy_and_motion": "O 46%, Na 43%"}, {"frequency_cm-1": 152, "symmetry": "B1", "area_percent_of_strongest": 2, "kinetic_energy_and_motion": "O 71%, Na 22%; shifts H₂O groups"}, {"frequency_cm-1": 154, "symmetry": "B2", "area_percent_of_strongest": "<1", "kinetic_energy_and_motion": "O 53%, Na 34%"}, {"frequency_cm-1": 161, "symmetry": "A1", "area_percent_of_strongest": 2, "kinetic_energy_and_motion": "O 67%, Na 22%; shifts H₂O groups"}, {"frequency_cm-1": 168, "symmetry": "A2", "area_percent_of_strongest": "<1", "kinetic_energy_and_motion": "O 48%, Na 45%"}, {"frequency_cm-1": 177, "symmetry": "B1", "area_percent_of_strongest": "<1", "kinetic_energy_and_motion": "O 65%, Na 24%"}, {"frequency_cm-1": 187, "symmetry": "B1", "area_percent_of_strongest": "<1", "kinetic_energy_and_motion": "O 75%, Na 16%; shifts H₂O groups"}, {"frequency_cm-1": 188, "symmetry": "B2", "area_percent_of_strongest": "<1", "kinetic_energy_and_motion": "O 65%, Na 26%"}, {"frequency_cm-1": 194, "symmetry": "A1", "area_percent_of_strongest": "<1", "kinetic_energy_and_motion": "O 77%, Na 16%; shifts H₂O groups"}, {"frequency_cm-1": 198, "symmetry": "A2", "area_percent_of_strongest": "<1", "kinetic_energy_and_motion": "O 81%; shifts H₂O groups"}, {"frequency_cm-1": 204, "symmetry": "B2", "area_percent_of_strongest": "<1", "kinetic_energy_and_motion": "O 63%, Na 28%; shifts H₂O groups"}, {"frequency_cm-1": 206, "symmetry": "A2", "area_percent_of_strongest": "<1", "kinetic_energy_and_motion": "O 67%, Na 27%; shifts H₂O groups"}, {"frequency_cm-1": 208, "symmetry": "B1", "area_percent_of_strongest": "<1", "kinetic_energy_and_motion": "O 85%"}, {"frequency_cm-1": 219, "symmetry": "A1", "area_percent_of_strongest": "<1", "kinetic_energy_and_motion": "O 69%, Na 22%; shifts H₂O groups"}, {"frequency_cm-1": 220, "symmetry": "B2", "area_percent_of_strongest": "<1", "kinetic_energy_and_motion": "O 87%; shifts H₂O groups"}, {"frequency_cm-1": 225, "symmetry": "B1", "area_percent_of_strongest": "<1", "kinetic_energy_and_motion": "O 56%, Na 41%"}, {"frequency_cm-1": 232, "symmetry": "B2", "area_percent_of_strongest": "<1", "kinetic_energy_and_motion": "O 79%; shifts H₂O groups"}, {"frequency_cm-1": 235, "symmetry": "A2", "area_percent_of_strongest": "<1", "kinetic_energy_and_motion": "O 91%; shifts H₂O groups"}, {"frequency_cm-1": 238, "symmetry": "B2", "area_percent_of_strongest": "<1", "kinetic_energy_and_motion": "O 48%, Na 47%"}, {"frequency_cm-1": 239, "symmetry": "A1", "area_percent_of_strongest": "<1", "kinetic_energy_and_motion": "O 79%; shifts H₂O groups"}, {"frequency_cm-1": 242, "symmetry": "A1", "area_percent_of_strongest": "<1", "kinetic_energy_and_motion": "O 61%, Na 34%"}, {"frequency_cm-1": 248, "symmetry": "A2", "area_percent_of_strongest": 1, "kinetic_energy_and_motion": "O 62%, Na 31%; shifts H₂O groups"}, {"frequency_cm-1": 251, "symmetry": "B2", "area_percent_of_strongest": "<1", "kinetic_energy_and_motion": "O 78%; shifts H₂O groups"}, {"frequency_cm-1": 254, "symmetry": "A1", "area_percent_of_strongest": 2, "kinetic_energy_and_motion": "O 60%, Na 27%; shifts H₂O groups"}, {"frequency_cm-1": 265, "symmetry": "B2", "area_percent_of_strongest": 1, "kinetic_energy_and_motion": "O 80%; shifts H₂O groups"}, {"frequency_cm-1": 270, "symmetry": "B1", "area_percent_of_strongest": 1, "kinetic_energy_and_motion": "O 81%; shifts H₂O groups"}, {"frequency_cm-1": 271, "symmetry": "A2", "area_percent_of_strongest": 2, "kinetic_energy_and_motion": "O 83%; shifts H₂O groups"}, {"frequency_cm-1": 274, "symmetry": "A1", "area_percent_of_strongest": "<1", "kinetic_energy_and_motion": "O 86%; shifts H₂O groups"}, {"frequency_cm-1": 276, "symmetry": "B1", "area_percent_of_strongest": "<1", "kinetic_energy_and_motion": "O 86%"}, {"frequency_cm-1": 279, "symmetry": "A1", "area_percent_of_strongest": 2, "kinetic_energy_and_motion": "O 74%, Na 17%; shifts H₂O groups"}, {"frequency_cm-1": 294, "symmetry": "B1", "area_percent_of_strongest": "<1", "kinetic_energy_and_motion": "O 62%, Na 30%; shifts H₂O groups"}, {"frequency_cm-1": 295, "symmetry": "B2", "area_percent_of_strongest": "<1", "kinetic_energy_and_motion": "O 65%, Na 28%; shifts H₂O groups"}, {"frequency_cm-1": 301, "symmetry": "A2", "area_percent_of_strongest": "<1", "kinetic_energy_and_motion": "O 61%, Na 33%; shifts H₂O groups"}, {"frequency_cm-1": 314, "symmetry": "A1", "area_percent_of_strongest": "<1", "kinetic_energy_and_motion": "O 55%, Na 38%; shifts H₂O groups"}, {"frequency_cm-1": 324, "symmetry": "B2", "area_percent_of_strongest": "<1", "kinetic_energy_and_motion": "O 55%, Na 37%"}, {"frequency_cm-1": 451, "symmetry": "A2", "area_percent_of_strongest": 9, "kinetic_energy_and_motion": "O 80%; bends HPO₃ groups"}, {"frequency_cm-1": 456, "symmetry": "B1", "area_percent_of_strongest": 2, "kinetic_energy_and_motion": "O 82%; bends HPO₃ groups"}, {"frequency_cm-1": 471, "symmetry": "A1", "area_percent_of_strongest": 5, "kinetic_energy_and_motion": "O 78%; bends HPO₃ groups"}, {"frequency_cm-1": 486, "symmetry": "B2", "area_percent_of_strongest": 2, "kinetic_energy_and_motion": "O 85%; bends HPO₃ groups"}, {"frequency_cm-1": 536, "symmetry": "A1", "area_percent_of_strongest": 1, "kinetic_energy_and_motion": "O 47%, P 38%; bends HPO₃ groups"}, {"frequency_cm-1": 545, "symmetry": "B2", "area_percent_of_strongest": "<1", "kinetic_energy_and_motion": "O 45%, P 32%, H 23%; bends HPO₃ groups"}, {"frequency_cm-1": 552, "symmetry": "B1", "area_percent_of_strongest": "<1", "kinetic_energy_and_motion": "H 97%; turns H₂O groups"}, {"frequency_cm-1": 585, "symmetry": "A2", "area_percent_of_strongest": "<1", "kinetic_energy_and_motion": "H 95%; turns H₂O groups"}, {"frequency_cm-1": 585, "symmetry": "B2", "area_percent_of_strongest": "<1", "kinetic_energy_and_motion": "H 89%; turns H₂O groups"}, {"frequency_cm-1": 609, "symmetry": "A2", "area_percent_of_strongest": "<1", "kinetic_energy_and_motion": "H 97%; turns H₂O groups"}, {"frequency_cm-1": 610, "symmetry": "B1", "area_percent_of_strongest": "<1", "kinetic_energy_and_motion": "H 97%; turns H₂O groups"}, {"frequency_cm-1": 617, "symmetry": "A1", "area_percent_of_strongest": 2, "kinetic_energy_and_motion": "H 89%; turns H₂O groups"}, {"frequency_cm-1": 650, "symmetry": "B1", "area_percent_of_strongest": "<1", "kinetic_energy_and_motion": "H 94%; turns H₂O groups"}, {"frequency_cm-1": 658, "symmetry": "A1", "area_percent_of_strongest": "<1", "kinetic_energy_and_motion": "H 93%; turns H₂O groups"}, {"frequency_cm-1": 668, "symmetry": "A2", "area_percent_of_strongest": 1, "kinetic_energy_and_motion": "H 97%; turns H₂O groups"}, {"frequency_cm-1": 670, "symmetry": "A2", "area_percent_of_strongest": "<1", "kinetic_energy_and_motion": "H 93%; turns H₂O groups"}, {"frequency_cm-1": 672, "symmetry": "B2", "area_percent_of_strongest": "<1", "kinetic_energy_and_motion": "H 95%; turns H₂O groups"}, {"frequency_cm-1": 680, "symmetry": "A2", "area_percent_of_strongest": "<1", "kinetic_energy_and_motion": "H 95%; turns H₂O groups"}, {"frequency_cm-1": 686, "symmetry": "B1", "area_percent_of_strongest": "<1", "kinetic_energy_and_motion": "H 97%; turns H₂O groups"}, {"frequency_cm-1": 700, "symmetry": "B1", "area_percent_of_strongest": "<1", "kinetic_energy_and_motion": "H 96%; turns H₂O groups"}, {"frequency_cm-1": 719, "symmetry": "A1", "area_percent_of_strongest": 1, "kinetic_energy_and_motion": "H 84%; turns H₂O groups"}, {"frequency_cm-1": 724, "symmetry": "B2", "area_percent_of_strongest": 1, "kinetic_energy_and_motion": "H 88%; turns H₂O groups"}, {"frequency_cm-1": 725, "symmetry": "A1", "area_percent_of_strongest": 2, "kinetic_energy_and_motion": "H 97%; turns H₂O groups"}, {"frequency_cm-1": 738, "symmetry": "A2", "area_percent_of_strongest": "<1", "kinetic_energy_and_motion": "H 95%; turns H₂O groups"}, {"frequency_cm-1": 739, "symmetry": "B1", "area_percent_of_strongest": "<1", "kinetic_energy_and_motion": "H 95%; turns H₂O groups"}, {"frequency_cm-1": 752, "symmetry": "A2", "area_percent_of_strongest": "<1", "kinetic_energy_and_motion": "H 97%; turns H₂O groups"}, {"frequency_cm-1": 756, "symmetry": "B1", "area_percent_of_strongest": "<1", "kinetic_energy_and_motion": "H 96%; turns H₂O groups"}, {"frequency_cm-1": 767, "symmetry": "B2", "area_percent_of_strongest": "<1", "kinetic_energy_and_motion": "H 90%; turns H₂O groups"}, {"frequency_cm-1": 782, "symmetry": "A1", "area_percent_of_strongest": 2, "kinetic_energy_and_motion": "H 96%; turns H₂O groups"}, {"frequency_cm-1": 802, "symmetry": "B2", "area_percent_of_strongest": "<1", "kinetic_energy_and_motion": "H 95%; turns H₂O groups"}, {"frequency_cm-1": 842, "symmetry": "A2", "area_percent_of_strongest": "<1", "kinetic_energy_and_motion": "H 99%; turns H₂O groups"}, {"frequency_cm-1": 844, "symmetry": "A1", "area_percent_of_strongest": 3, "kinetic_energy_and_motion": "H 93%; turns H₂O groups"}, {"frequency_cm-1": 850, "symmetry": "B2", "area_percent_of_strongest": 2, "kinetic_energy_and_motion": "H 90%; turns H₂O groups"}, {"frequency_cm-1": 851, "symmetry": "B1", "area_percent_of_strongest": 1, "kinetic_energy_and_motion": "H 98%; turns H₂O groups"}, {"frequency_cm-1": 859, "symmetry": "B2", "area_percent_of_strongest": 1, "kinetic_energy_and_motion": "H 95%; turns H₂O groups"}, {"frequency_cm-1": 875, "symmetry": "A1", "area_percent_of_strongest": "<1", "kinetic_energy_and_motion": "H 94%; turns H₂O groups"}, {"frequency_cm-1": 971, "symmetry": "A1", "area_percent_of_strongest": 49, "kinetic_energy_and_motion": "O 83%; stretches P–O symmetrically"}, {"frequency_cm-1": 984, "symmetry": "B2", "area_percent_of_strongest": "<1", "kinetic_energy_and_motion": "O 80%; stretches P–O symmetrically"}, {"frequency_cm-1": 1034, "symmetry": "B1", "area_percent_of_strongest": 8, "kinetic_energy_and_motion": "O 51%, H 27%, P 22%; stretches P–O antisymmetrically"}, {"frequency_cm-1": 1037, "symmetry": "A2", "area_percent_of_strongest": "<1", "kinetic_energy_and_motion": "H 81%, O 19%; bends HPO₃ groups"}, {"frequency_cm-1": 1040, "symmetry": "B1", "area_percent_of_strongest": 4, "kinetic_energy_and_motion": "H 66%, P 24%; bends HPO₃ groups"}, {"frequency_cm-1": 1047, "symmetry": "A1", "area_percent_of_strongest": 2, "kinetic_energy_and_motion": "H 90%; bends HPO₃ groups"}, {"frequency_cm-1": 1048, "symmetry": "B2", "area_percent_of_strongest": 9, "kinetic_energy_and_motion": "H 90%; bends HPO₃ groups"}, {"frequency_cm-1": 1053, "symmetry": "A2", "area_percent_of_strongest": 1, "kinetic_energy_and_motion": "P 45%, O 42%; stretches P–O antisymmetrically"}, {"frequency_cm-1": 1099, "symmetry": "B2", "area_percent_of_strongest": "<1", "kinetic_energy_and_motion": "O 51%, P 44%; stretches P–O antisymmetrically"}, {"frequency_cm-1": 1102, "symmetry": "A1", "area_percent_of_strongest": 5, "kinetic_energy_and_motion": "O 52%, P 44%; stretches P–O antisymmetrically"}, {"frequency_cm-1": 1644, "symmetry": "A2", "area_percent_of_strongest": "<1", "kinetic_energy_and_motion": "H 94%; bends H₂O groups"}, {"frequency_cm-1": 1647, "symmetry": "A1", "area_percent_of_strongest": "<1", "kinetic_energy_and_motion": "H 94%; bends H₂O groups"}, {"frequency_cm-1": 1655, "symmetry": "B1", "area_percent_of_strongest": 1, "kinetic_energy_and_motion": "H 94%; bends H₂O groups"}, {"frequency_cm-1": 1662, "symmetry": "B2", "area_percent_of_strongest": "<1", "kinetic_energy_and_motion": "H 94%; bends H₂O groups"}, {"frequency_cm-1": 1675, "symmetry": "A1", "area_percent_of_strongest": 1, "kinetic_energy_and_motion": "H 94%; bends H₂O groups"}, {"frequency_cm-1": 1676, "symmetry": "B2", "area_percent_of_strongest": "<1", "kinetic_energy_and_motion": "H 94%; bends H₂O groups"}, {"frequency_cm-1": 1683, "symmetry": "B1", "area_percent_of_strongest": "<1", "kinetic_energy_and_motion": "H 94%; bends H₂O groups"}, {"frequency_cm-1": 1693, "symmetry": "A2", "area_percent_of_strongest": "<1", "kinetic_energy_and_motion": "H 94%; bends H₂O groups"}, {"frequency_cm-1": 1708, "symmetry": "B2", "area_percent_of_strongest": 1, "kinetic_energy_and_motion": "H 94%; bends H₂O groups"}, {"frequency_cm-1": 1714, "symmetry": "A1", "area_percent_of_strongest": 1, "kinetic_energy_and_motion": "H 94%; bends H₂O groups"}, {"frequency_cm-1": 2397, "symmetry": "A1", "area_percent_of_strongest": 69, "kinetic_energy_and_motion": "H 97%; stretches P–H"}, {"frequency_cm-1": 2401, "symmetry": "B2", "area_percent_of_strongest": 2, "kinetic_energy_and_motion": "H 97%; stretches P–H"}, {"frequency_cm-1": 3377, "symmetry": "B1", "area_percent_of_strongest": 8, "kinetic_energy_and_motion": "H 92%; stretches O–H antisymmetrically"}, {"frequency_cm-1": 3377, "symmetry": "A1", "area_percent_of_strongest": 38, "kinetic_energy_and_motion": "H 96%; stretches O–H symmetrically"}, {"frequency_cm-1": 3380, "symmetry": "A2", "area_percent_of_strongest": 26, "kinetic_energy_and_motion": "H 92%; stretches O–H antisymmetrically"}, {"frequency_cm-1": 3382, "symmetry": "B2", "area_percent_of_strongest": 3, "kinetic_energy_and_motion": "H 96%; stretches O–H symmetrically"}, {"frequency_cm-1": 3422, "symmetry": "A2", "area_percent_of_strongest": 9, "kinetic_energy_and_motion": "H 95%; stretches O–H"}, {"frequency_cm-1": 3422, "symmetry": "B1", "area_percent_of_strongest": 6, "kinetic_energy_and_motion": "H 95%; stretches O–H"}, {"frequency_cm-1": 3437, "symmetry": "B1", "area_percent_of_strongest": 19, "kinetic_energy_and_motion": "H 96%; stretches O–H symmetrically"}, {"frequency_cm-1": 3444, "symmetry": "A2", "area_percent_of_strongest": 12, "kinetic_energy_and_motion": "H 94%; stretches O–H"}, {"frequency_cm-1": 3447, "symmetry": "A1", "area_percent_of_strongest": 24, "kinetic_energy_and_motion": "H 94%; stretches O–H"}, {"frequency_cm-1": 3454, "symmetry": "B2", "area_percent_of_strongest": 1, "kinetic_energy_and_motion": "H 96%; stretches O–H symmetrically"}, {"frequency_cm-1": 3460, "symmetry": "A1", "area_percent_of_strongest": 26, "kinetic_energy_and_motion": "H 94%; stretches O–H"}, {"frequency_cm-1": 3469, "symmetry": "A2", "area_percent_of_strongest": "<1", "kinetic_energy_and_motion": "H 93%; stretches O–H"}, {"frequency_cm-1": 3476, "symmetry": "B2", "area_percent_of_strongest": 12, "kinetic_energy_and_motion": "H 95%; stretches O–H"}, {"frequency_cm-1": 3478, "symmetry": "A1", "area_percent_of_strongest": 25, "kinetic_energy_and_motion": "H 94%; stretches O–H"}, {"frequency_cm-1": 3480, "symmetry": "B1", "area_percent_of_strongest": 6, "kinetic_energy_and_motion": "H 93%; stretches O–H"}, {"frequency_cm-1": 3491, "symmetry": "B2", "area_percent_of_strongest": 22, "kinetic_energy_and_motion": "H 93%; stretches O–H antisymmetrically"}, {"frequency_cm-1": 3524, "symmetry": "A2", "area_percent_of_strongest": 4, "kinetic_energy_and_motion": "H 94%; stretches O–H"}, {"frequency_cm-1": 3543, "symmetry": "B1", "area_percent_of_strongest": 19, "kinetic_energy_and_motion": "H 93%; stretches O–H antisymmetrically"}, {"frequency_cm-1": 3546, "symmetry": "A1", "area_percent_of_strongest": 100, "kinetic_energy_and_motion": "H 95%; stretches O–H"}, {"frequency_cm-1": 3580, "symmetry": "B2", "area_percent_of_strongest": 5, "kinetic_energy_and_motion": "H 94%; stretches O–H"}], "optical_modes_by_where_symmetry_allows_them": {"Raman": "30A2", "Raman and infrared": "35A1 + 29B1 + 35B2"}, "mean_electronic_permittivity": 2.14}, "structure": {"cell": {"a": 7.061, "b": 6.401, "c": 8.981}, "sites": [["Na", "2a", 0, 0.0076, 0], ["Na", "2a", 0, 0.963, 0.424], ["H", "2a", 0, 0.3972, 0.4972], ["H", "4b", 0.1113, 0.6841, 0.1935], ["H", "4b", 0.1673, 0.9453, 0.7569], ["H", "4b", 0.2169, 0.3454, 0.8977], ["H", "4b", 0.208, 0.7137, 0.7969], ["H", "4b", 0.2517, 0.3651, 0.0683], ["P", "2a", 0, 0.3527, 0.6512], ["O", "2a", 0, 0.1162, 0.6669], ["O", "2a", 0, 0.776, 0.192], ["O", "4b", 0.1796, 0.4557, 0.7141], ["O", "4b", 0.2304, 0.8565, 0.8307], ["O", "4b", 0.2371, 0.2631, 0.9882]], "relaxed_in": "r²SCAN+rVV10", "starting_structure": "a measured one from the Crystallography Open Database"}, "ground_state": {"method": "r²SCAN+rVV10", "program": "dft", "energy_above_hull_meV_per_atom": 10, "magnetic_order": "none"}, "notes_on_the_results": {"notes": ["The line at 2397 cm⁻¹ is 69% as strong as the strongest, so the calculation's error could make them change places.", "In the vibration at 3546 cm⁻¹, with the largest move of an atom taken as 0.1 Å, the first-order changes of length include 0.00 to +0.11 Å for O–H (0.98 Å long).", "For the three strongest lines, the sites with at least 15% of the kinetic energy are: H5 (58%) and H6 (22%) in the A1 line at 3546 cm⁻¹; H1 (97%) in the A1 line at 2397 cm⁻¹; O3 (66%) and O1 (18%) in the A1 line at 971 cm⁻¹. An element's sites are numbered in the structure's order.", "Polar modes are given at their transverse frequencies, with only the Raman area that is scattered within about 15 cm⁻¹ of those. Their longitudinal and oblique waves scatter at other frequencies, up to 3603 cm⁻¹, and are left out of the lines, the total and the shares.", "The remaining notes are on the crystal's structure and ground state.", "Its volume ends 5% smaller than in the measured structure from which it began. The calculation leaves out thermal and zero-point expansion."]}, "run_times": {"this_property": ["r²SCAN+rVV10 finite-difference Γ-point phonons with their ground state (44 atoms, 24 k-points): 3.1 min on 16 vCPUs (AMD EPYC).", "r²SCAN DFPT permittivity and Born charges with their ground state (44 atoms, 24 k-points, further k-points of its own for the field's response): 19 s on 16 vCPUs (AMD EPYC).", "r²SCAN DFPT Raman tensors and χ⁽²⁾ with their ground state (44 atoms, 18 k-points, further k-points of its own for the field's response): 99 s on 16 vCPUs (Intel Xeon).", "Together these used 81 vCPU-minutes."]}}